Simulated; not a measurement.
{"formula": "Ba2Pt7Al12", "space_group": "P-6", "property": "electric field gradients and quadrupole couplings", "method": {"name": "r²SCAN", "program": "dft", "known_error": "In our tests on 74 crystals, 83 quadrupole couplings of various elements lay typically 10% from the measured ones, and within 25% four times in five, though small ones can be far off."}, "notes": ["Spin–orbit coupling is left out, which can move the gradients at and beside Pt. In our tests it moved some heavy elements' by next to nothing, and Bi's in Bi₂Se₃ by over half."], "caution": "Some of these results are doubtful; see the notes after them.", "values": {"sites": null}, "structure": {"cell": {"a": 10.109, "c": 4.225}, "sites": [["Ba", "1a", 0, 0, 0], ["Ba", "1d", "1/3", "2/3", 0.5], ["Pt", "1e", "2/3", "1/3", 0], ["Pt", "3j", 0.0205, 0.4411, 0], ["Pt", "3k", 0.257, 0.2463, 0.5], ["Al", "3j", 0.1391, 0.7533, 0], ["Al", "3j", 0.3823, 0.2094, 0], ["Al", "3k", 0.018, 0.2808, 0.5], ["Al", "3k", 0.5442, 0.4189, 0.5]], "relaxed_in": "r²SCAN", "starting_structure": "a calculated one from the Alexandria database"}, "ground_state": {"method": "r²SCAN", "program": "dft", "energy_above_hull_meV_per_atom": 36, "magnetic_order": "none"}, "notes_on_the_results": {"notes": ["The gradients are for atoms at rest. Vzz is the tensor's principal value of largest size, in 10²¹ V/m², and η its asymmetry. A site's number counts its element's sites in the structure's order. None is given as a value, since a gradient at Pt didn't settle.", "The gradient at Pt1 didn't settle, since its Vzz of about +0.34 changes by 0.27 on a coarser mesh of k-points.", "At Pt2, Vzz = +10.8 at right angles to c (towards a neighbouring Al) and η = 0.65. A coarser mesh of k-points changes it by 7%.", "At Pt3, Vzz = +32.0 at right angles to c and η = 0.40.", "By Löwdin's projections, Pt2's d orbitals hold 9.02 electrons, and dxy + dx²−y² − (dxz + dyz)/2 − dz² is +0.01, with z along the axis of Vzz; Pt3's d orbitals hold 9.03 electrons, and dxy + dx²−y² − (dxz + dyz)/2 − dz² is −0.10, with z along the axis of Vzz. These counts move charge from anions to cations, so they compare only between sites with like neighbours, and to about 0.03 electron. A positive imbalance makes Vzz more positive, but uneven p orbitals, which aren't counted, often outweigh it.", "Vzz at other sites: Ba1 −5.28, Ba2 −4.68, Al1 +1.08, Al2 +1.95 (with η = 0.85, so of unsure sign), Al3 −1.46, Al4 +1.25 (with η = 0.96, so of unsure sign).", "At another element's site that isn't called unsure, a coarser mesh of k-points may change the gradient by up to a quarter, or by 0.04 × 10²¹ V/m² where it is small."]}, "run_times": {"this_property": ["r²SCAN single point with electric field gradients, 2 runs (21 atoms, 800 eV cutoff): 54 s (300 k-points) and 1.8 min (735 k-points) on 16 vCPUs (AMD EPYC).", "r²SCAN single point (21 atoms, 300 k-points): 20 s on 16 vCPUs (AMD EPYC).", "Together these used 48 vCPU-minutes."]}}